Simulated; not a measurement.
{"formula": "FeCoIr", "space_group": "I4mm", "property": "band gap", "method": {"name": "HSE06, without phonons or spin–orbit coupling", "program": "dft", "known_error": "In our tests HSE06 closed several narrow gaps, of up to 0.3 eV, and an optical one of 0.75 eV. A zero can also be false where the real crystal has a lower symmetry."}, "notes": ["The remaining notes are on the crystal's structure and ground state.", "r²SCAN puts the magnetic metals Cr, Fe and Co too low in energy beside many of their compounds, so one that has been made can seem unstable, most of all where that element is among its competing phases.", "The magnetic orders were compared without spin–orbit coupling, which is strong on Ir, and can change which is lowest.", "r²SCAN can give a metal moments that are too large, or that the real one lacks, and can choose the wrong order."], "caution": "The crystal's structure or ground state is in some doubt; see the notes after the results.", "structure": {"cell": {"a": 2.9, "c": 9.005}, "sites": [["Fe", "2a", 0, 0, 0], ["Co", "2a", 0, 0, 0.3514], ["Ir", "2a", 0, 0, 0.6723]], "relaxed_in": "r²SCAN", "starting_structure": "a calculated one from the Alexandria database"}, "values": {"band_gap_eV": 0.0}, "ground_state": {"method": "r²SCAN", "program": "dft", "energy_above_hull_meV_per_atom": 39, "band_gap_eV": 0.0, "band_gap_with_spin_orbit_eV": 0.0, "magnetic_order": "ferromagnetic"}, "notes_on_the_results": {"notes": ["Neither spin has a gap at the Fermi level in HSE06.", "The remaining notes are on the crystal's structure and ground state.", "The crystal's relaxation moved far from the starting structure.", "The crystal's relaxation began in space group Imm2 with 3 atoms in the primitive cell, and ended within 0.03 Å of the higher symmetry of space group I4mm."]}, "run_times": {"this_property": ["HSE06 single point with band energies (3 atoms, 486 k-points, bands at 8 k-points, spin-polarised): 24 s on 16 vCPUs (AMD EPYC).", "HSE06 single point (3 atoms, 486 k-points, spin-polarised): 9 s on 16 vCPUs (AMD EPYC).", "Together these used 8.8 vCPU-minutes."]}}